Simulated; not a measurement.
{"formula": "Mn5O8", "space_group": "C2/m", "property": "quasiparticle band gap", "method": {"name": "G₀W₀ from r²SCAN, without phonons or spin–orbit coupling, but for the values that name the coupling", "program": "VASP 6.6.1", "known_error": "In our tests on 16 magnetic insulators of 3d metals, G₀W₀ from r²SCAN missed the measured gap, mostly an optical one, by 0.35 eV on average and by 1.1 at worst, and was usually too narrow."}, "notes": ["The d orbitals of Mn are filled as in the ground state, but neither r²SCAN nor G₀W₀ has a U.", "Whether the gap is direct is judged in the zone of the magnetic cell, which is twice as large as the crystal's primitive cell and folds its bands.", "VASP gives the quasiparticle levels, in the ground state's magnetic order, and our own scripts extrapolate them in k-points and basis and interpolate them between k-points.", "The remaining notes are on the crystal's structure and ground state.", "r²SCAN+U can choose the wrong magnetic order, or give one to a crystal that really has none."], "values": {"band_gap_eV": 2.05, "gap_type": "indirect, but nearly direct", "least_direct_gap_eV": 2.2, "numerical_error_eV": 0.19, "band_gap_with_spin_orbit_eV": 2.05, "band_gap_in_r²SCAN_eV": 1.0, "quasiparticle_weight_at_valence_top": 0.68, "quasiparticle_weight_at_conduction_bottom": 0.67}, "structure": {"cell": {"a": 10.358, "b": 5.731, "c": 4.876, "beta": 109.28}, "sites": [["Mn", "2a", 0, 0, 0], ["Mn", "4h", 0, 0.2595, 0.5], ["Mn", "4i", 0.2809, 0, 0.8439], ["O", "4i", 0.1026, 0, 0.4073], ["O", "4i", 0.3944, 0, 0.5643], ["O", "8j", 0.1097, 0.2252, 0.8942]], "relaxed_in": "r²SCAN+U (U = 1.7 eV on Mn)", "starting_structure": "a measured one from the Crystallography Open Database"}, "ground_state": {"method": "r²SCAN+U", "program": "our DFT code", "energy_above_hull_meV_per_atom": 0, "band_gap_eV": 1.53, "magnetic_order": "antiferromagnetic", "kind_of_order_is_decided_in_this_method": false}, "notes_on_the_results": {"notes": ["In r²SCAN+U the conduction-band bottom lies elsewhere.", "By their charge within the atoms' spheres, the states at the top are 58% Mn d and 32% O p, and those at the bottom 81% Mn d. In these runs r²SCAN's own gap is 1.00 eV. The electrons' permittivity ε∞, in the RPA on r²SCAN's orbitals, is 7.2 on the finest mesh. The quasiparticles' weights Z are 0.68 at the top and 0.67 at the bottom.", "Convergence: meshes of 8 and 12 k-points, with the screening and the empty bands cut off at 100 eV, put the two edge states 2.30 eV apart. Extrapolating the mesh changes that by +0.02 eV, and extrapolating the basis by −0.27 eV. These steps are numerical, and only their sum is G₀W₀'s gap. The basis's effect was found on a coarse mesh, in the chemical cell with parallel spins, with cutoffs of up to 390 eV, and carried to these states by a fit on their orbitals. The gap's numerical error is about ±0.19 eV, mostly from the basis.", "With spin–orbit coupling and the spins along c, the gap is 2.05 eV. The shifts are those of like states in PBEsol+U, at the edges' k-points and others near them in energy. They are found in a fixed potential, so any reordering of the d orbitals is left out. Self-consistent r²SCAN+U was tried first, but didn't finish, or didn't reach this state or find its like levels."]}, "run_times": {"this_property": ["Our DFT code, r²SCAN+U single point with band energies (26 atoms, 160 k-points, bands at 4 k-points, spin-polarised): 16 s on 16 vCPUs (AMD EPYC)."]}}